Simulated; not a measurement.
{"formula": "LaRhIrSnP", "space_group": "P4/nmm", "property": "orbital make-up of the electronic states", "method": {"name": "r²SCAN, with Löwdin's projections of the states", "program": "our DFT code", "known_error": "In our tests on 61 crystals, our DFT code and VASP agreed within 0.05 eV on a centre and 1 point on a share nine times in ten, but another choice of orbitals often changes a share by 10 to 60% of itself, and typically moves a centre by 0.1 eV, or by 0.3 for an early metal's d and 0.7 for a metal's p."}, "notes": ["Our DFT code projects the states on free atoms' orbitals, made orthogonal by Löwdin's method, and our own script averages over energy, so counts and shares are approximate.", "A shell's centre is the mean energy of the middle 80% of its filled states, over all its element's atoms, and its marks are the means around their 10% and 90% points. Its count includes its share of the bonds, so a formally empty shell has one too.", "Energies are from the Fermi level, and states are counted down to −12 eV, or −17 for La 5d, Sn 5s, Sn 5p and P 3p. A shell may have gaps between its marks, so its centre is a mean and needn't be a level. Weight in a distant band can pull a mark far out, and the centre too.", "Densities of states are of both spins, and are converged to about 5%, except beside narrow peaks and in dips. Those at the Fermi level are averaged over about 0.1 eV, so beside a steep edge they take in its tail.", "The rest of the states lies in shells that aren't named, such as most elements' outer s, or in no orbital, as between the atoms. Most metals' empty p shells aren't projected on, so their neighbours' counts and shares take in part of that weight.", "The d shell of La is wide enough to take in part of the neighbours' states, so its weight in the filled states and at the Fermi level can be too high.", "The f shell of La is empty in the free atom, so its count is mixed in from other states, and its weight in the filled states and at the Fermi level depends much on the projection.", "These states are calculated without spin–orbit coupling, which would split Ir 5d and Sn 5p."], "values": {"filled_shells": {"La 5d": {"electrons_per_atom": 2.2, "centre_eV": -2.9, "lower_mark_eV": -8.3, "upper_mark_eV": -0.4}, "La 4f": {"electrons_per_atom": 0.2, "centre_eV": -2.02, "lower_mark_eV": -5.0, "upper_mark_eV": -0.4}, "Rh 4d": {"electrons_per_atom": 8.4, "centre_eV": -2.51, "lower_mark_eV": -4.5, "upper_mark_eV": -1.1}, "Ir 5d": {"electrons_per_atom": 7.8, "centre_eV": -3.65, "lower_mark_eV": -6.2, "upper_mark_eV": -1.6}, "Sn 5s": {"electrons_per_atom": 1.3, "centre_eV": -8.0, "lower_mark_eV": -10.7, "upper_mark_eV": -2.6}, "Sn 5p": {"electrons_per_atom": 2.7, "centre_eV": -3.67, "lower_mark_eV": -8.4, "upper_mark_eV": -0.6}, "P 3p": {"electrons_per_atom": 3.4, "centre_eV": -5.3, "lower_mark_eV": -7.1, "upper_mark_eV": -1.6}}, "states_at_the_fermi_level_per_eV_per_atom": 0.38, "mean_states_per_eV_per_atom_in_ranges_from_the_fermi_level": {"−1.5 to 0 eV": 0.52, "−0.3 to 0 eV": 0.37, "0 to 0.3 eV": 0.39, "0 to 1.5 eV": 0.44}, "shares_at_the_fermi_level_percent": {"La 5d": 25, "Rh 4d": 19, "Ir 5d": 15, "Sn 5p": 15, "P 3p": 13, "La 4f": 4, "Sn 5s": 3, "the rest": 7}, "states_at_the_fermi_level_per_eV_per_atom_of_its_element": {"La 5d": 0.46, "La 4f": 0.066, "Rh 4d": 0.37, "Ir 5d": 0.29, "Sn 5s": 0.05, "Sn 5p": 0.28, "P 3p": 0.24}}, "structure": {"origin_choice": 2, "cell": {"a": 4.138, "c": 11.008}, "sites": [["La", "2c", 0.25, 0.25, 0.2344], ["Rh", "2c", 0.25, 0.25, 0.6702], ["Ir", "2a", 0.75, 0.25, 0], ["Sn", "2b", 0.75, 0.25, 0.5], ["P", "2c", 0.25, 0.25, 0.8781]], "relaxed_in": "r²SCAN", "starting_structure": "a calculated one from the Open Quantum Materials Database"}, "ground_state": {"method": "r²SCAN", "program": "our DFT code", "energy_above_hull_meV_per_atom": 40, "magnetic_order": "none"}, "notes_on_the_results": {"notes": ["Within 1.5 eV of the Fermi level the density of states, per eV and atom and averaged over about 0.1 eV, is highest (0.80) at −0.80 eV. Within 1.5 eV of the Fermi level it is lowest (0.30) at +1.45 eV."]}, "run_times": {"this_property": ["Our DFT code, r²SCAN single point with density of states (10 atoms, 324 k-points, 1,536-point k-mesh for the density of states): 26 s on 16 vCPUs (Intel Xeon)."]}}